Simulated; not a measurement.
{"material": "amorphous SiO₂/largely crystalline HfO₂ with an oxide layer of 75% Ag and 25% Be", "family": "dipole layers between amorphous silica and largely crystalline hafnia", "design": {"dopant": "Be", "codopant": "Ag", "share": 75}, "added_cations_1e14_per_cm2": {"Ag": 5.44, "Be": 1.81}, "method": "Learned potentials made this structure. NEP89 quenched the two films, and PET-MAD relaxed them, and then, with every mass set to 25 u, melted the middle of the stack at 5000 K, held it at 3200 K for 4.5 ps, cooled it to 1400 K in 9 ps and then to 100 K, and relaxed it. r²SCAN at 500 eV (PAW, Γ point, dipole correction) then relaxed it for up to 12 steps, towards 0.12 eV/Å. Atoms tagged 0 stayed where the potentials put them, and those tagged 2 moved as one body. The undoped stacks' and crystalline oxides' values were calculated beforehand in the DFT code, with the same PAW files. A threshold shift is the vacuum step of a blank, which is the same stack with a layer of HfO₂, less this stack's.", "check_against_measurements": "This method missed its check: for six elements, differences between mean shifts were 0.32 V off, where 0.25 was allowed and predicting no change gives 0.44. That supports a large change's direction, and not its size. The other quantities are unchecked. No measured shift was compared for Ag. No measured shift was compared for Be.", "limits": "There is no silicon channel, gate metal or fixed charge, and the layer was put at the interface by hand. The potentials have no explicit long-range electrostatics. PET-MAD's energies favour large dipoles more than r²SCAN's do, so it probably exaggerates differences between layers. The slab's free faces can set its gap. The melt's height is fixed by an assumed volume for each oxide, which the added thickness mostly repeats.", "note": "This is one small glass. Its step scatters from glass to glass by 0.6 to 1.2 V, depending on the layer, so only the mean of many is a prediction. A state's shares are as the DFT code divides it among the atoms, and another division would give other shares.", "zero_of_the_shifts": "The blank only adds HfO₂ to HfO₂, which should shift nothing, yet its vacuum step lies 0.26 ± 0.05 V from that of the stack with no layer, for an unknown cause. So the zero of these shifts is unsure by about that much, and those from the blank were mostly more negative than the measured ones.", "threshold_shift_of_all_cells_V": {"mean": -0.872, "standard_error": 0.078, "cells": 122, "mean_from_the_stack_with_no_layer": -0.612}, "left_out_of_the_mean_because": "the gap was under 0.2 eV", "r2SCAN": {"vacuum_step_hafnia_less_silica_eV": 0.455, "slab_gap_eV": 0.034, "highest_filled_state_shares": {"O": 0.96, "Si": 0.0, "Hf": 0.04, "Be": 0.0, "Ag": 0.0}, "lowest_empty_state_shares": {"O": 0.38, "Si": 0.01, "Hf": 0.01, "Be": 0.0, "Ag": 0.59}, "threshold_shift_V": -2.004, "largest_force_left_eV_per_angstrom": 0.11, "dopants": {"Ag": {"effective_coordination_number": 2.52, "oxygen_bond_angstrom": 2.309, "share_of_its_oxygens_on_Si": 0.62, "share_of_its_oxygens_on_Hf": 0.56}, "Be": {"effective_coordination_number": 3.27, "oxygen_bond_angstrom": 1.592, "share_of_its_oxygens_on_Si": 0.43, "share_of_its_oxygens_on_Hf": 0.71}}, "Si_O_Si_bridges": 42, "oxygens_on_one_Si": 12, "O_O_bonds": 0}, "structure_from_the_learned_potentials": {"cell_angstrom": [10.5, 10.5, 28.0], "elements": "O O Si O O O O O O O Si O O O Si Si O O Si Si O O Si Si O O Si O Si Si O Si Si Si Si Si O Si Si O Si O Si O O O O O Si O O O O O O Si O O O O O O O Si O O Si O O O O O Hf O O Hf O O O O O Hf Hf Hf O Hf O O O O Hf O O O Hf O O Hf Hf O O O O O O O Hf O O O Hf Hf Hf O O O O O O O O Hf O O O Hf Hf Hf O Hf O Hf O O Hf O O O O Hf Hf Hf O O O Be O Ag O Ag O Ag Ag O Ag Ag Be", "tags": "0101110100101101000010010111110001110000000001010000111101111101111110002112122122111122222122111122112112122111211221212211211212222112112212211111111111111", "positions_angstrom": [[8.918, 8.432, 8.281], [9.347, 9.526, 11.081], [9.775, 1.052, 7.047], [7.244, 9.73, 9.804], [8.266, 7.228, 10.315], [2.733, 0.2, 12.104], [4.837, 8.443, 7.879], [1.684, 5.516, 12.044], [6.283, 1.078, 8.495], [0.777, 1.049, 6.46], [4.838, 5.345, 16.312], [5.702, 6.305, 5.45], [1.146, 10.095, 10.014], [5.102, 6.613, 9.917], [7.134, 6.383, 6.323], [0.502, 7.522, 15.61], [3.78, 4.45, 5.196], [2.109, 9.531, 5.335], [1.842, 8.138, 6.176], [5.511, 2.351, 7.849], [5.914, 4.19, 16.878], [2.535, 3.349, 7.149], [4.111, 5.93, 5.846], [7.878, 3.669, 10.216], [6.579, 3.515, 7.626], [9.8, 6.693, 12.276], [0.546, 1.082, 9.835], [4.293, 5.019, 11.784], [0.943, 6.92, 12.494], [8.569, 8.782, 9.865], [4.159, 5.885, 7.47], [8.142, 3.76, 7.348], [2.794, 3.078, 8.718], [2.623, 1.569, 13.04], [2.787, 4.445, 11.45], [8.444, 6.196, 11.527], [8.94, 2.442, 6.748], [2.239, 0.499, 6.033], [9.228, 8.556, 6.69], [8.087, 7.658, 5.921], [5.133, 6.892, 8.313], [8.111, 5.044, 6.323], [3.501, 2.99, 5.885], [4.367, 2.756, 8.918], [4.866, 2.257, 6.375], [10.419, 1.512, 11.252], [2.849, 6.98, 5.527], [6.373, 4.283, 10.314], [3.508, 9.333, 8.208], [3.264, 0.193, 7.314], [6.653, 6.576, 7.865], [2.259, 8.384, 7.745], [5.62, 0.722, 11.156], [3.44, 2.707, 16.964], [2.602, 2.965, 12.15], [2.294, 9.553, 10.992], [0.204, 7.961, 6.233], [2.582, 4.302, 9.829], [7.753, 2.051, 10.402], [6.815, 6.144, 12.063], [1.731, 8.165, 11.711], [9.696, 8.519, 15.701], [8.663, 4.085, 8.859], [6.732, 0.753, 10.012], [3.501, 9.387, 9.864], [8.726, 4.572, 11.308], [5.629, 5.536, 11.028], [1.76, 1.978, 9.256], [5.629, 6.779, 16.374], [9.102, 10.183, 6.438], [2.8, 1.732, 5.102], [9.939, 0.973, 8.667], [10.279, 7.987, 22.471], [2.738, 0.253, 17.047], [8.132, 0.292, 16.449], [6.778, 2.739, 22.473], [1.321, 5.669, 19.146], [1.531, 4.032, 22.845], [3.278, 1.264, 21.084], [3.952, 8.185, 18.308], [10.277, 9.238, 20.887], [3.278, 2.738, 22.471], [1.841, 1.746, 15.933], [6.667, 4.064, 18.802], [0.978, 7.178, 14.071], [9.929, 6.185, 18.411], [8.529, 1.593, 22.898], [3.278, 6.515, 21.086], [6.78, 6.514, 21.085], [8.527, 9.282, 22.845], [8.529, 5.402, 21.373], [5.556, 1.123, 16.717], [10.279, 6.516, 21.082], [1.527, 1.591, 22.896], [8.772, 1.631, 15.1], [8.778, 0.255, 19.069], [1.764, 0.109, 19.278], [10.057, 2.139, 18.636], [3.279, 7.988, 22.473], [5.028, 1.592, 22.897], [0.143, 8.225, 18.33], [10.499, 1.43, 16.786], [10.278, 1.265, 21.085], [9.505, 3.476, 15.058], [8.038, 2.561, 18.37], [5.029, 6.842, 22.897], [5.104, 2.697, 15.524], [6.778, 9.237, 20.889], [10.278, 3.989, 20.891], [10.244, 4.068, 17.722], [5.777, 7.551, 18.248], [8.881, 9.146, 17.599], [6.78, 7.987, 22.472], [3.502, 5.488, 17.177], [1.314, 1.443, 14.001], [5.024, 4.033, 22.846], [8.525, 4.034, 22.847], [1.655, 2.622, 18.815], [6.779, 1.265, 21.086], [6.763, 9.3, 17.956], [8.531, 6.841, 22.898], [5.028, 0.152, 21.373], [8.421, 5.183, 19.307], [1.423, 3.744, 15.919], [3.278, 3.988, 20.888], [3.456, 1.422, 18.683], [6.674, 0.844, 18.358], [1.527, 0.152, 21.37], [4.926, 0.153, 19.279], [5.028, 5.402, 21.373], [5.028, 9.282, 22.846], [8.527, 0.153, 21.372], [6.778, 3.987, 20.89], [4.605, 4.628, 14.881], [2.162, 8.978, 18.075], [1.526, 9.282, 22.844], [8.206, 7.299, 17.937], [1.779, 8.238, 16.259], [3.278, 9.236, 20.888], [10.278, 2.738, 22.473], [2.01, 4.347, 17.784], [1.528, 5.402, 21.373], [1.527, 6.842, 22.898], [9.049, 0.645, 13.373], [6.93, 2.382, 14.714], [9.565, 0.348, 11.924], [3.758, 1.722, 14.234], [6.337, 1.699, 12.857], [5.358, 2.545, 18.98], [10.212, 3.256, 12.898], [0.072, 6.084, 16.358], [8.249, 9.042, 14.001], [5.901, 9.435, 12.509], [5.506, 5.73, 19.157], [5.962, 9.931, 15.301], [6.085, 7.382, 14.221], [10.407, 4.268, 16.061]]}, "structure_after_r2SCAN": {"cell_angstrom": [10.5, 10.5, 28.0], "elements": "O O Si O O O O O O O Si O O O Si Si O O Si Si O O Si Si O O Si O Si Si O Si Si Si Si Si O Si Si O Si O Si O O O O O Si O O O O O O Si O O O O O O O Si O O Si O O O O O Hf O O Hf O O O O O Hf Hf Hf O Hf O O O O Hf O O O Hf O O Hf Hf O O O O O O O Hf O O O Hf Hf Hf O O O O O O O O Hf O O O Hf Hf Hf O Hf O Hf O O Hf O O O O Hf Hf Hf O O O Be O Ag O Ag O Ag Ag O Ag Ag Be", "tags": "0101110100101101000010010111110001110000000001010000111101111101111110002112122122111122222122111122112112122111211221212211211212222112112212211111111111111", "positions_angstrom": [[8.918, 8.432, 8.281], [9.423, 9.47, 11.046], [9.775, 1.052, 7.047], [7.286, 9.736, 9.818], [8.232, 7.224, 10.293], [2.736, 0.151, 11.992], [4.837, 8.443, 7.879], [1.625, 5.448, 11.894], [6.283, 1.078, 8.495], [0.777, 1.049, 6.46], [5.043, 5.322, 16.002], [5.702, 6.305, 5.45], [1.173, 10.052, 9.898], [5.107, 6.633, 9.919], [7.134, 6.383, 6.323], [0.743, 7.445, 15.449], [3.78, 4.45, 5.196], [2.109, 9.531, 5.335], [1.842, 8.138, 6.176], [5.511, 2.351, 7.849], [6.063, 4.113, 16.555], [2.535, 3.349, 7.149], [4.111, 5.93, 5.846], [7.869, 3.663, 10.208], [6.579, 3.515, 7.626], [9.807, 6.705, 12.221], [0.59, 1.048, 9.782], [4.261, 4.992, 11.711], [0.971, 6.874, 12.359], [8.594, 8.767, 9.852], [4.159, 5.885, 7.47], [8.142, 3.76, 7.348], [2.794, 3.078, 8.718], [2.619, 1.524, 12.898], [2.768, 4.412, 11.363], [8.455, 6.186, 11.487], [8.94, 2.442, 6.748], [2.239, 0.499, 6.033], [9.228, 8.556, 6.69], [8.087, 7.658, 5.921], [5.133, 6.892, 8.313], [8.111, 5.044, 6.323], [3.501, 2.99, 5.885], [4.367, 2.756, 8.918], [4.866, 2.257, 6.375], [10.482, 1.483, 11.194], [2.849, 6.98, 5.527], [6.372, 4.29, 10.286], [3.508, 9.333, 8.208], [3.264, 0.193, 7.314], [6.653, 6.576, 7.865], [2.259, 8.384, 7.745], [5.598, 0.63, 11.128], [3.633, 2.68, 16.688], [2.577, 2.918, 12.003], [2.297, 9.507, 10.907], [0.204, 7.961, 6.233], [2.558, 4.329, 9.747], [7.732, 2.05, 10.413], [6.809, 6.144, 12.032], [1.734, 8.101, 11.553], [9.91, 8.41, 15.482], [8.663, 4.085, 8.859], [6.735, 0.749, 10.005], [3.542, 9.359, 9.844], [8.71, 4.57, 11.296], [5.604, 5.518, 11.001], [1.798, 1.947, 9.227], [5.907, 6.719, 16.159], [9.102, 10.183, 6.438], [2.8, 1.732, 5.102], [9.939, 0.973, 8.667], [10.409, 7.788, 22.079], [2.967, 0.174, 16.778], [8.288, 0.154, 16.131], [6.909, 2.54, 22.082], [1.545, 5.545, 18.841], [1.662, 3.833, 22.453], [3.409, 1.065, 20.692], [4.212, 8.021, 18.042], [10.407, 9.039, 20.496], [3.409, 2.539, 22.08], [1.992, 1.659, 15.749], [6.855, 3.918, 18.437], [1.152, 7.084, 13.91], [10.144, 6.082, 18.202], [8.659, 1.394, 22.506], [3.409, 6.316, 20.694], [6.91, 6.315, 20.693], [8.658, 9.083, 22.454], [8.659, 5.203, 20.981], [5.716, 1.054, 16.376], [10.41, 6.317, 20.69], [1.658, 1.392, 22.504], [8.97, 1.624, 14.941], [8.897, 0.13, 18.751], [1.863, -0.009, 18.927], [10.231, 2.099, 18.379], [3.409, 7.789, 22.081], [5.159, 1.393, 22.505], [0.4, 8.11, 18.009], [10.599, 1.358, 16.503], [10.408, 1.066, 20.693], [9.59, 3.521, 14.859], [8.204, 2.422, 17.915], [5.16, 6.643, 22.506], [5.234, 2.658, 15.256], [6.908, 9.038, 20.497], [10.408, 3.79, 20.499], [10.434, 3.995, 17.466], [6.037, 7.461, 18.12], [9.096, 9.05, 17.352], [6.91, 7.788, 22.08], [3.653, 5.466, 16.76], [1.321, 1.342, 13.853], [5.155, 3.834, 22.454], [8.656, 3.835, 22.456], [1.815, 2.494, 18.381], [6.909, 1.066, 20.694], [6.925, 9.192, 17.527], [8.661, 6.642, 22.506], [5.159, -0.048, 20.981], [8.568, 5.016, 18.932], [1.562, 3.65, 15.61], [3.409, 3.789, 20.496], [3.661, 1.362, 18.4], [6.833, 0.719, 18.018], [1.658, -0.047, 20.978], [5.065, -0.01, 18.899], [5.159, 5.203, 20.981], [5.158, 9.083, 22.454], [8.658, -0.046, 20.981], [6.909, 3.788, 20.498], [4.878, 4.645, 14.536], [2.436, 8.88, 17.827], [1.657, 9.083, 22.452], [8.428, 7.252, 17.824], [2.048, 8.187, 15.992], [3.409, 9.037, 20.496], [10.409, 2.539, 22.082], [2.22, 4.288, 17.423], [1.658, 5.203, 20.981], [1.658, 6.643, 22.506], [9.091, 0.578, 13.24], [7.104, 2.338, 14.493], [9.644, 0.325, 11.84], [3.779, 1.713, 14.041], [6.441, 1.305, 12.873], [5.537, 2.392, 18.637], [10.373, 3.307, 12.781], [0.332, 5.999, 16.164], [8.572, 8.89, 13.747], [6.096, 9.146, 12.279], [5.64, 5.536, 18.788], [6.278, 9.799, 15.12], [6.454, 7.091, 14.092], [10.574, 4.232, 15.83]]}, "run_times": ["melt and quench of 2 cells with the learned potential PET-MAD, 64 runs (157 atoms): 2,013 to 5,368 s each on 4 vCPUs (AMD EPYC, Intel Xeon).", "r²SCAN relaxation, 124 runs (157 atoms): 107 to 749 s each on 16 vCPUs (AMD EPYC, Intel Xeon).", "HSE06 single point, 4 runs (157 atoms): 592 to 692 s each on 16 vCPUs (AMD EPYC)."]}